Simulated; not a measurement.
{"fragment": "AlH2F", "formula": "AlH2F", "face": "W(110)", "about": "Part of a network of reactions for the thermal atomic layer deposition of W on itself. The slab was cut from the crystal at rev-vdW-DF2's lattice (a = 3.172 Å), and is 6.7 Å thick, with its lowest 50% of atoms held. In rev-vdW-DF2's tests of this slab with Cl, CO and an adatom, a finer k-mesh than the energies' moved an energy of adsorption by up to 0.04 eV (2.1%), a wider cell (where the site was the same) by 0.010 eV (0.5%), and more held layers by 0.02 eV (0.8%), where the percentages are of those energies' mean size.", "method": "Plane-wave PAW DFT. rev-vdW-DF2 made the structures and vibrations, from starts that learned potentials proposed, and r²SCAN+rVV10, optB88-vdW and RPBE are single points on those structures. optB88-vdW is close kin to rev-vdW-DF2, so their agreement shows little, and RPBE has no dispersion, so it binds large fragments too weakly. A star marks what is adsorbed. Each fragment is alone in its cell on a clean face, where a film that grows is crowded and rough. Energies are electronic, with no zero-point energy unless they say so. The slab is W64, with its lowest 32 atoms held, in a cell of 1.14 nm² by 22.5 Å, with a dipole correction. Its k-mesh is 3×3 for structures and 3×3 for energies, which are extrapolated from a Gaussian smearing of 0.2 eV. Each energy had a search for lower electronic states. rev-vdW-DF2's also tested for a magnet, and the other methods have spin only where it found one. Free molecules and solids were relaxed in rev-vdW-DF2 too, in cells and meshes of their own, and each method has one cutoff for them and the slab. Atoms count as bonded within 1.22 times the sum of their covalent radii plus 0.1 Å, and hollows of different stacking aren't told apart. Wavenumbers are with the slab held still, so by the reduced mass the stretch of a bond to one of its atoms is too low, by up to about half where that atom is much the lighter.", "search": "The learned potential PET-MAD relaxed 40 starts, which were made by docking it at random sites. It then tried 16 changes to the lowest. Another learned potential relaxed 96 more starts. DFT relaxed 3 of the proposed structures.", "known_errors": ["Against 9 binding energies of H, O and small molecules on Ru, Rh and Ir, derived from measurements, the mean absolute error was 0.33 eV (29% of the mean size) in rev-vdW-DF2, 0.49 (43%) in r²SCAN+rVV10, 0.33 (29%) in optB88-vdW and 0.29 (25%) in RPBE. In rev-vdW-DF2, all of them were too strong. RPBE's error is mostly that of NH₃ and two alkanes, which it binds too weakly or not at all. In rev-vdW-DF2, 7 differences between them of over 0.2 eV (0.61 on average) were 25% off, and 100% had the right sign. So rev-vdW-DF2 missed our pass mark (0.2 eV and 25%, with differences under 50% off and 85% right in sign). Trends between faces are barely tested. No measured case had a halogen, a precursor or a large ligand, or was on Mo or a compound.", "In all 26 whole reactions that were checked against tabulated enthalpies (of metal halides, carbonyls and RuO₄), all four methods put the way from the gaseous precursor to the film too far uphill, by a mean 1.6 to 1.9 eV a molecule (47% to 57% of the mean size). Their spread doesn't show this error, and how it's shared among the steps is unknown.", "A random 75 early fragments were searched again, about three times as hard and from another seed. In rev-vdW-DF2 that found a state over 0.1 eV lower (3% of a mean formation energy) in 6 of them, by at most 0.8 eV. The larger ones among them had had about 50 to 65 starts on PET-MAD, where later ones have 112."], "first_starts_that_became_something_else_on_PET-MAD": {"AlHF* + H*": 14, "AlF* + 2 H*": 9}, "adsorption_energy_eV": {"reaction": "AlH2F(g) → AlH2F*", "rev-vdW-DF2": -3.29, "r²SCAN+rVV10": -3.8, "optB88-vdW": -3.17, "RPBE": -2.87, "range": "0.93 eV, 28% of their mean size (0.63 eV without RPBE)", "signs": "agree"}, "formation_energy_eV": {"reaction": "Al(solid) + HF(g) + 0.5 H2(g) → AlH2F*", "rev-vdW-DF2": -3.73, "r²SCAN+rVV10": -4.12, "optB88-vdW": -3.84, "RPBE": -3.29, "range": "0.83 eV, 22% of their mean size (0.39 eV without RPBE)", "signs": "agree"}, "desorption": {"about": "Whole, by detailed balance with an ideal gas, assuming that every collision sticks with no barrier, on 15 sites a nm². It may react sooner. The adsorbate's atoms vibrate harmonically on a rigid slab, with imaginary modes and those under 50 cm⁻¹ raised to that, which understates the entropy of what is loosely bound.", "°C": [200, 300, 400], "rev-vdW-DF2_zero_point_change_on_adsorbing_eV": 0.05, "free_energy_of_adsorption_at_10_Pa_eV": {"rev-vdW-DF2": [-2.05, -1.8, -1.56], "r²SCAN+rVV10": [-2.55, -2.3, -2.06], "optB88-vdW": [-1.92, -1.68, -1.43], "RPBE": [-1.63, -1.38, -1.14]}, "log10_rate_constant_per_s": {"rev-vdW-DF2": [-17.7, -11.8, -7.7], "r²SCAN+rVV10": [-23.1, -16.2, -11.4], "optB88-vdW": [-16.4, -10.7, -6.7], "RPBE": [-13.3, -8.1, -4.5], "range": [9.8, 8.1, 6.9], "range_without_RPBE": [6.7, 5.5, 4.7]}}, "in_rev-vdW-DF2": {"bonded": "Al to 3 W; H to 1 W (×2)", "bonds_to_the_slab_Å": {"Al1–W(s)": [2.65, 2.65, 2.83], "H3–W(s)": [1.82], "H4–W(s)": [1.82]}, "own_bonds_Å": {"Al1–F2": 1.66, "Al1–H3": 1.83, "Al1–H4": 1.83}, "bader_charge_e": -0.22, "bader_charges_e": {"Al1": 1.83, "F2": -0.87, "H3": -0.59, "H4": -0.59}, "work_function_eV": {"clean": 5.02, "with_it": 5.46}, "d_band_centre_of_the_bonded_atoms_when_clean_eV": 0.0, "largest_move_of_a_slab_atom_Å": 0.08, "wavenumbers_cm-1": "56 102 147 234 243 293 348 820 974 993 1564 1576", "poses_and_their_eV_above_it_on_the_structures_mesh": [["Al to 3 W; H to 1 W (×2)", 0.0], ["Al to 3 W; H to 1 W (×2)", 0.08]], "structure_Å": "Al1 0.00 0.00 2.14; F2 0.14 -0.09 3.80; H3 0.30 1.78 1.86; H4 -1.58 -0.88 1.86; W(s) -1.25 -1.08 0.08; W(s) 1.52 -1.07 0.02; W(s) 0.60 1.54 0.08"}, "doubts": ["Some of these results are doubtful; see the notes after them."], "notes_on_the_results": {"doubts": ["In DFT 1 of its 3 starts didn't stay whole, and the lowest of those became AlHF* + H*, so this minimum may be a high and short-lived one, whose energy is no guide to how strongly the face binds it."]}, "run_times": ["a search for a fragment's poses with the learned potential PET-MAD (68 atoms): 193 s on 16 vCPUs (Intel Xeon).", "relaxations with a learned potential, and not DFT (68 atoms): 15 s on one shared H100.", "rev-vdW-DF2 relaxation of a slab, 4 runs (64 to 68 atoms): 78 to 320 s each on 16 vCPUs (AMD EPYC, Intel Xeon).", "rev-vdW-DF2 single point on a slab, with a search for lower electronic states, 3 runs (64 to 68 atoms): 35 to 337 s each on 16 vCPUs (AMD EPYC).", "r²SCAN+rVV10 single point on a slab, with a search for lower electronic states, 2 runs (64 to 68 atoms): 188 to 196 s each on 16 vCPUs (Intel Xeon).", "optB88-vdW single point on a slab, with a search for lower electronic states, 2 runs (64 to 68 atoms): 60 to 75 s each on 16 vCPUs (AMD EPYC).", "RPBE single point on a slab, with a search for lower electronic states, 2 runs (64 to 68 atoms): 36 to 131 s each on 16 vCPUs (AMD EPYC, Intel Xeon).", "rev-vdW-DF2 force constants of an adsorbate by finite differences in the DFT code (68 atoms): 744 s on 16 vCPUs (AMD EPYC)."]}